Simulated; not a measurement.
{"formula": "HfFeH3", "space_group": "Cmcm", "property": "orbital make-up of the electronic states", "method": {"name": "r²SCAN, with Löwdin's projections of the states", "program": "our DFT code", "known_error": "In our tests on 61 crystals, our DFT code and VASP agreed within 0.05 eV on a centre and 1 point on a share nine times in ten, but another choice of orbitals often changes a share by 10 to 60% of itself, and typically moves a centre by 0.1 eV, or by 0.3 for an early metal's d and 0.7 for a metal's p."}, "notes": ["Our DFT code projects the states on free atoms' orbitals, made orthogonal by Löwdin's method, and our own script averages over energy, so counts and shares are approximate.", "A shell's centre is the mean energy of the middle 80% of its filled states, over all its element's atoms, and its marks are the means around their 10% and 90% points. Its count includes its share of the bonds, so a formally empty shell has one too.", "Energies are from the valence-band top, and states are counted down to −12 eV, or −17 for Hf 5d. A shell may have gaps between its marks, so its centre is a mean and needn't be a level. Weight in a distant band can pull a mark far out, and the centre too.", "The shares of the highest filled and the lowest empty state are means over any states that are degenerate with them. Those within 0.3 eV can differ, since a flatter band nearby can outweigh that state.", "The rest of the states lies in shells that aren't named, such as most elements' outer s, or in no orbital, as between the atoms. Most metals' empty p shells aren't projected on, so their neighbours' counts and shares take in part of that weight.", "These states are calculated without spin–orbit coupling, which would split Hf 5d.", "The remaining notes are on the crystal's structure and ground state.", "r²SCAN can choose the wrong magnetic order, or give one to a crystal that really has none.", "r²SCAN puts the magnetic metals Cr, Fe and Co too low in energy beside many of their compounds, so this crystal's energy above the hull may be too high."], "caution": "The crystal's structure or ground state is in some doubt; see the notes after the results.", "structure": {"cell": {"a": 3.486, "b": 10.333, "c": 4.307}, "sites": [["Hf", "4c", 0, 0.1254, 0.25], ["Fe", "4c", 0, 0.417, 0.25], ["H", "4c", 0, 0.9176, 0.25], ["H", "8f", 0, 0.3087, 0.5081]], "relaxed_in": "r²SCAN", "starting_structure": "a calculated one, made by putting other elements into a structure from the Materials Project or the Crystallography Open Database and relaxing it with the learned potential PET-OMat"}, "values": {"filled_shells": {"Hf 5d": {"electrons_per_atom": 3.1, "centre_eV": -3.69, "lower_mark_eV": -7.4, "upper_mark_eV": -0.8}, "Fe 3d": {"electrons_per_atom": 7.0, "centre_eV": -1.58, "lower_mark_eV": -4.3, "upper_mark_eV": -0.5}, "H 1s": {"electrons_per_atom": 1.2, "centre_eV": -6.6, "lower_mark_eV": -9.2, "upper_mark_eV": -3.1}}, "shares_within_0.3_eV_of_the_valence_band_top_percent": {"Fe 3d": 67, "Hf 5d": 22, "H 1s": 5, "the rest": 5}, "shares_within_0.3_eV_of_the_conduction_band_bottom_percent": {"Fe 3d": 47, "Hf 5d": 46, "H 1s": 3, "the rest": 4}, "shares_of_the_highest_filled_state_percent": {"Fe 3d": 73, "Hf 5d": 20, "H 1s": 1, "the rest": 6}, "shares_of_the_lowest_empty_state_percent": {"Fe 3d": 53, "Hf 5d": 42, "H 1s": 3, "the rest": 3}}, "ground_state": {"method": "r²SCAN", "program": "our DFT code", "energy_above_hull_meV_per_atom": 34, "magnetic_order": "antiferromagnetic"}, "notes_on_the_results": {"notes": ["The remaining notes are on the crystal's structure and ground state.", "Calculated moments can open a gap as narrow as this crystal's in one that is really a metal, as r²SCAN's do in TaSe₂, though a real gap may also be wider."]}, "run_times": {"this_property": ["Our DFT code, r²SCAN single point with density of states (20 atoms, 210 k-points, 1,287-point k-mesh for the density of states, spin-polarised): 91 s on 16 vCPUs (Intel Xeon)."]}}